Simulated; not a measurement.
{"formula": "Ag3InBr2F6", "space_group": "C2/m", "property": "magnetic ground state among collinear orders", "method": {"name": "r²SCAN", "program": "dft", "known_error": "On oxides and halides that come out as metals without a U in our tests, it told rightly whether a magnet has a net moment or is an antiferromagnet in 25 of 44, and gave moments to 32 of 38 that have no magnetic order. Its competing phases and elements may have used any of our builds. Put on one zero, their energies agreed within 0.13 meV per atom in nine of ten, but about one magnetic run in fifty ended in another state."}, "notes": ["The moments are spins alone, and a site's is that within a sphere whose radius is about 0.4 of its atom's shortest bond.", "A label such as Ag2 counts that element's sites, in the structure's order.", "Without a U, r²SCAN can turn an insulating oxide or halide with moments into a metal.", "r²SCAN can give a metal moments that are too large, or that the real one lacks, and can choose the wrong order."], "caution": "Some of these results are doubtful; see the notes after them.", "values": {"magnetic_order": "antiferromagnetic", "kind_of_order_is_decided_in_this_method": true, "net_moment_μB_per_formula_unit": 0.0, "site_moments_μB": {"Ag2": [0.25, -0.25], "Br": [0.15, -0.15], "F1": [0.06, -0.06]}, "list_of_orders": [{"order": "the ground state's order (spins opposed in none of the Ag2–Ag2 pairs at 3.28 Å, all at 5.20 Å and none at 6.29 Å)", "energy_meV_per_magnetic_atom": -10.1}, {"order": "spins opposed in none of the Ag2–Ag2 pairs at 3.28 Å, none at 5.20 Å and all at 6.29 Å", "energy_meV_per_magnetic_atom": -4.7}, {"order": "spins opposed in all of the Ag2–Ag2 pairs at 3.28 Å, none at 5.20 Å and none at 6.29 Å", "energy_meV_per_magnetic_atom": -2.1}, {"order": "parallel spins", "energy_meV_per_magnetic_atom": 0}]}, "structure": {"cell": {"a": 12.578, "b": 6.553, "c": 5.199, "beta": 94.4}, "sites": [["Ag", "2a", 0, 0, 0], ["Ag", "4f", 0.25, 0.25, 0.5], ["In", "2d", 0, 0.5, 0.5], ["Br", "4i", 0.1875, 0, 0.8362], ["F", "4i", 0.3489, 0, 0.3058], ["F", "8j", 0.0662, 0.268, 0.2835]], "relaxed_in": "r²SCAN", "starting_structure": "a calculated one from the Alexandria database"}, "ground_state": {"method": "r²SCAN", "program": "dft", "energy_above_hull_meV_per_atom": 56}, "notes_on_the_results": {"notes": ["By their coarse meshes of k-points, the list's energies can be several meV off.", "Spins are parallel out to 3.28 Å, and opposed in all of the Ag2–Ag2 pairs at 5.20 Å and in all at 6.15 Å. The spins form alternating (001) layers, 5.2 Å apart.", "This is the lowest state found from ten collinear starts. The list's distances and energies, per magnetic atom, are from rougher runs with fewer k-points, on the structure relaxed from parallel spins. With the full k-points, and relaxed only where that promised a gain, this state lies 10.1 meV per magnetic atom below parallel spins. Relaxing this order promised next to no gain, so its structure is the one to which the parallel start relaxed. The list leaves out further states, from +4.5 up. The atoms that count as magnetic here are 2/3 of the Ag."]}}